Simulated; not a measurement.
{"formula": "Ba4Sn3O10", "space_group": "Cmce", "property": "surface energy and band edges", "of": {"face": "(0 0 1)", "termination": "half a plane of O, with O at 1.19 Å beneath it as cut"}, "method": {"name": "r²SCAN on a slab, with HSE06 for the band edges that are marked so", "program": "dft", "known_error": "In our tests on ten faces, ionisation energies were on average 0.4 eV off in HSE06 and 0.8 in r²SCAN, and up to 1.1 and 1.7 too low (MgO), and seven faces' affinities 0.3 and 0.4 eV off on average, and up to 0.9 and 1.2; the surface energy is untested."}, "notes": ["The band edges are the crystal's own, and leave out the face's states in the gap.", "The cut leaves half of one plane on each side, and a face that ends in a whole plane can have very different values.", "The cut breaks 19.9 Ba–O (2.88 to 3.14 Å) and 5.0 Sn–O (2.01 Å) bonds per nm², for the two new faces together.", "The slab is bare and stoichiometric. A learned potential (PET-OMat) chose its cut and starting positions, from which r²SCAN relaxed it, with its middle held. A reconstruction may have been missed.", "The values leave out spin–orbit coupling.", "The remaining notes are on the crystal's structure and ground state.", "The gap in r²SCAN is typically 20 to 30% too narrow, by our tests."], "caution": "The crystal's structure or ground state is in some doubt; see the notes after the results.", "structure": {"cell": {"a": 5.983, "b": 13.424, "c": 13.841}, "sites": [["Ba", "8f", 0, 0.032, 0.3573], ["Ba", "8f", 0, 0.2357, 0.114], ["Sn", "4a", 0, 0, 0], ["Sn", "8f", 0, 0.1353, 0.8452], ["O", "8e", 0.25, 0.3858, 0.25], ["O", "8f", 0, 0.0315, 0.1456], ["O", "8f", 0, 0.2181, 0.3362], ["O", "16g", 0.2271, 0.1116, 0.9622]], "relaxed_in": "r²SCAN", "starting_structure": "a calculated one from the Materials Project", "slab": {"atoms": 68, "thickness_A": 27.7, "surface_cell": {"a": 5.98, "b": 7.35, "gamma": 66.0}}}, "values": {"surface_energy_J_per_m2": 0.85, "ionisation_energy_eV": 6.44, "electron_affinity_eV": 2.74, "ionisation_energy_hse06_eV": 7.17, "electron_affinity_hse06_eV": 2.51, "gap_at_face_eV": 3.13, "filled_surface_states_above_valence_top_eV": 0.15, "empty_surface_states_below_conduction_bottom_eV": 0.42, "tensile_surface_stress_averaged_over_directions_N_per_m": -0.4, "outer_atoms_move_out_from_slab_middle_A": {"O": -0.4}}, "ground_state": {"method": "r²SCAN", "program": "dft", "energy_above_hull_meV_per_atom": 80, "magnetic_order": "none"}, "notes_on_the_results": {"notes": ["The remaining notes are on the crystal's structure and ground state.", "The crystal lies 80 meV per atom above another structure of this formula, one from the Materials Project in space group I4/mmm."]}, "run_times": {"this_property": ["The learned potential PET-OMat, first guess at the structure, which DFT may not use (34 atoms): 11 s on 4 vCPUs (AMD EPYC).", "The learned potential PET-OMat, screening and relaxations of candidate slabs, 5 runs: from 12 s (at most 128 atoms) to 6.5 min (at most 128 atoms, 11 faces) on 16 vCPUs, summing to 17 min.", "r²SCAN relaxation in a fixed cell (68 atoms, 6 k-points, cell with vacuum, 5 steps): 4.0 min on 4 vCPUs (Intel Xeon Platinum 8375C).", "r²SCAN relaxation in a fixed cell, 5 runs (cell with vacuum): from 16 s (34 atoms, 9 k-points, 7 steps) to 7.5 min (204 atoms, 4 k-points, 7 steps) on 16 vCPUs, summing to 14 min.", "r²SCAN single point, 6 runs: from 22 s (34 atoms, 32 k-points) to 88 s (68 atoms, 8 k-points, cell with vacuum) on 4 vCPUs, summing to 5.2 min.", "r²SCAN single point, 6 runs (cell with vacuum): from 11 s (34 atoms, 12 k-points) to 1.8 min (136 atoms, 4 k-points) on 16 vCPUs, summing to 5.3 min.", "r²SCAN single point with band energies, 3 runs (cell with vacuum): from 92 s (68 atoms, 12 k-points, bands at 29 k-points) to 12 min (204 atoms, 4 k-points, bands at 14 k-points) on 16 vCPUs, summing to 17 min.", "r²SCAN single point with band energies, 2 runs (34 atoms, bands at 1 k-point): 29 s (12 k-points) and 49 s (24 k-points) on 4 vCPUs (Intel Xeon).", "HSE06 single point with band energies (34 atoms, 12 k-points, bands at 1 k-point): 34 s on 16 vCPUs (Intel Xeon).", "HSE06 single point, 3 runs (cell with vacuum): from 39 s (34 atoms, 6 k-points) to 2.6 min (136 atoms, 1 k-point) on 16 vCPUs, summing to 5.7 min.", "Together these used 17 vCPU-hours.", "These runs were for 3 cuts of its faces together."]}}